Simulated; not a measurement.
{"title": "Selective deposition: binding and first reactions of Ru(dmpd)₂ [bis(2,4-dimethylpentadienyl)ruthenium] on bare W(110)", "notation": "A star marks what is bound to the surface. dmpd is 2,4-dimethylpentadienyl.", "series": [{"series": "Selective deposition: Ru(dmpd)₂ [bis(2,4-dimethylpentadienyl)ruthenium] on each surface", "what_changes": "the surface"}, {"series": "Selective deposition: each precursor on bare W(110)", "what_changes": "the precursor"}], "method": {"slab": "The slab was cut from the bulk crystal, with 4 atomic layers. The lowest 2 are held at the bulk's places. For this record DFT relaxed all but the 32 held atoms of the slab's 64 (W₆₄), in a periodic cell of 10.95 by 10.95 Å at 109° (1.13 nm²) that is 30 Å high.", "dft": "Plane-wave PAW DFT, with a cutoff of 510 eV (around which the plane waves fade out), a 3×3 mesh of k-points centred on Γ, Gaussian smearing of 0.2 eV and a dipole correction. Each gas is one molecule in a box, at the same cutoff. Structures were converged on r²SCAN+rVV10's own forces, to 0.03 eV/Å unless a doubt says otherwise, by our optimiser, in which a learned potential only chooses the next point. Each energy is then a single point with a search for lower electronic states, magnetic ones included. The values in optB88-vdW, rev-vdW-DF2 and RPBE are such single points on r²SCAN+rVV10's structures, and not those methods' own minima or saddles. RPBE has no dispersion term, so can put a state that dispersion binds, as it does a large adsorbed molecule, far too high.", "search_for_poses": "Poses of the whole molecule were proposed by the learned potential PET-MAD-S 1.6.0 and another learned potential, from 240 starts and by brief heating. DFT relaxed 7 of the lowest. The bound state is the lowest that stayed whole, of those and of the reactions' own starts, and a lower one may exist.", "search_for_reactions": "The sorts of reaction were chosen by rule, from the molecule's groups and the face's sites. Each was searched with the potential PET-MAD (PET-MAD-S 1.6, learned from r²SCAN without spin), with D3(BJ) added, from many docked starts at a few sites of each kind and from the lowest poses, by climbing from half-made bonds and by driving them. DFT followed the likeliest paths of the likeliest sorts, going by their tops and by how firmly their products are held. A product is its own path's, where one was joined, and a lower one may lie at another site. A saddle has a negative curvature in DFT, and was followed down on both sides. No barrier was searched for between the gas, the bound state and a path's own start. A lower path, or another reaction altogether, may exist.", "warnings": "The optimiser's points go through the program's interface for dynamics, which can warn of a trajectory's energy whenever the search jumps to an unrelated structure. A real change of electronic state at a given structure shows against its single point, and is then listed as a doubt.", "states": "All of these are r²SCAN+rVV10's, unless a key names another method. An atom's number is its place in the cell, and a bonded neighbour is any atom within about 1.3 times the sum of the covalent radii, which at a saddle can be a mere contact. Energies count from the surface before the step, with any arriving gas far away. An imaginary wavenumber is from DFT's curvature along a direction that the optimiser's model gave, so its size is a lower limit. Where a molecule has no bound empty level, its LUMO is a state of its box. A d band's centre is taken from 10 eV below the Fermi level to 5 eV above. The dipole is the whole cell's, and is positive where its positive end is on top. Lists of vibrations hold the other atoms still, and so can give a smaller imaginary one. Positions are those of the molecule and the atoms that hold it, with the vacuum along +z."}, "known_errors": ["This method's transition states missed our check against measurements: r²SCAN+rVV10 put 18 of 19, mostly of small molecules on silicon and metals, lower against the gas than experiments do, and was off by 0.38 eV on average (76% of their mean size, or 3.7 decades in a rate at 250 °C), and rev-vdW-DF2 by 0.30 eV (59%). A second check judged r²SCAN+rVV10's mean errors by pass marks that we fixed beforehand. Its measurements are mostly of small molecules, and its desorptions mostly of weakly bound ones, near 200 K. The 55 free-energy barriers to desorption from metals were 22% off, mostly too high, which passes, but is no better than guessing one value for all (rev-vdW-DF2 was 30% off, mostly too low, and misses). Without Au and Ag r²SCAN+rVV10's error is 32%, which would miss. The 31 on bare oxides and graphite were 18% off, which passes (rev-vdW-DF2 was 29% off, and misses). The 20 prefactors of desorption were 1.5 decades off, mostly too high, which only just passes, but is no better than guessing one value for all. The 16 free-energy barriers to a first reaction on metals were 26% off, mostly too low, which misses (rev-vdW-DF2 was 26% off, mostly too low, and misses). The 14 free-energy barriers to a layer's decomposition on metals were 51% off, mostly too high, which misses, and is no better than guessing one value for all (rev-vdW-DF2 was 50% off, and misses). The worst was four times too high, in a perfect layer that left its fragments no free site, and 3 more layers gave no value. The 10 chances that a precursor reacts at a collision were 4.2 decades off, too high in 8, which misses, and is no better than guessing one value for all (rev-vdW-DF2 was 4.0 decades off, too high in 8, and misses). About half of those references are our estimates from the dose that saturates a face, whereas the calculation is for its best site. The 12 chances that H₂ or CH₄ reacts at a collision with a metal were 1.6 decades off, too high in 12, which passes (rev-vdW-DF2 was 1.0 decades off, too high in 10, and passes). The 43 full layers' densities were 27% off, which misses. On metals the outcome was right for 42 of 43 molecules that react on heating, and 18 of 27 that leave whole, which misses. Another 5 of its slowest cases hadn't ended. No rate was checked for a precursor of Mo, Ru or Hf, on a native oxide, or for any precursor on a layer.", "In r²SCAN+rVV10, 39 bound states moved by 0.02 eV on average (1% of the binding), and by 0.2 eV at most. The tops of 34 fastest reactions moved by 0.11 eV (11% of the barrier): four were lower by 0.1 to 0.5 eV, and three were higher, the worst by 0.8 and 1.2 eV. Once a slower reaction's top fell by 0.5 eV, which made it the fastest. Both searches share their potentials and their rules for sites, so they can miss the same path.", "Outside the rates, energies are electronic ones, extrapolated to no smearing, with no zero-point, thermal or entropy terms and no spin–orbit coupling. They hold for this slab and coverage, and the slab's size wasn't varied for this case.", "The face is one ideal slab, without steps, defects or impurities other than any that its description names, and it carries one such molecule in each cell.", "These are calculated steps on ideal slabs, and no forecast of whether or where a film grows, even where the methods agree. A rule that we built on such steps called 22 of 50 published cases of selective deposition rightly (44%), where always saying “no selectivity” gets 25."], "doubts": ["Some of these results are doubtful; see the notes after them."], "binding": {"value": {"quantity": "adsorption energy, which is negative where it binds. With its sign turned it's the barrier to desorption, if none lies in the way of adsorption", "eV": {"r²SCAN+rVV10": -5.36, "optB88-vdW": -4.15, "rev-vdW-DF2": -4.59, "RPBE": -1.21}, "agreement": "The slab's 3 methods with dispersion agree on the sign, and span 1.21 eV, or 23% of r²SCAN+rVV10's value. RPBE, without dispersion, has the same sign as r²SCAN+rVV10."}, "relaxed_poses_above_the_lowest_in_r²SCAN+rVV10_eV": "0.00 (it reacted), 0.12, 0.70 (it reacted), 0.70 (it reacted), 2.47, 3.11, 3.57. These are the relaxations' own energies, before any search for a lower magnetic state.", "held_by": "4 bonds between its Ru and the face's W, 13 bonds between its C and the face's W and 1 bond between its H and the face's W", "shortest_distances_Å": {"its Ru to the face's W": 2.53, "its C to the face's W": 2.17, "its H to the face's W": 1.95}, "its_most_stretched_bond": "Ru–C, by 84%", "states": {"the surface alone": {"bonded_neighbours_Å": {"W60": "10 W at 2.68 to 3.16", "W61": "10 W at 2.68 to 3.16"}, "bader_charges_e": {"W60": -0.06, "W61": -0.06}, "work_function_eV": 4.99, "d_band_centres_from_the_fermi_level_eV": {"W60": -0.2, "W61": -0.2}, "dipole_e_Å": 0.06}, "the free molecule": {"bonded_neighbours_Å": {"Ru65": "10 C at 2.17 to 2.22"}, "bader_charges_e": {"Ru65": 0.81}, "homo_lumo_gap_eV": {"r²SCAN+rVV10": 3.61}}, "the bound molecule": {"bonded_neighbours_Å": {"W60": "C66 2.40, C67 2.59, Ru65 2.53, 10 W at 2.73 to 3.31", "W61": "C87 2.52, Ru65 2.57, 10 W at 2.68 to 3.31", "Ru65": "C69 2.13, C85 2.14, C67 2.29, C70 2.51, W60 2.53, W61 2.57, W64 2.90, W57 2.94"}, "bader_charges_e": {"W60": 0.35, "W61": 0.24, "Ru65": -0.08, "sum over the atoms from the gas": -2.98}, "work_function_eV": 3.2, "dipole_e_Å": 1.17}}, "vibrations": {"method": "r²SCAN+rVV10, harmonic, with imaginary wavenumbers written as negative", "moving_atoms": "C14H22Ru", "zero_point_energy_less_the_reactants_eV": -0.41, "wavenumbers_per_cm": [3107, 3101, 3091, 3083, 3080, 3056, 3055, 3051, 3034, 3032, 3027, 2981, 2969, 2967, 2959, 2712, 2551, 2507, 2502, 2501, 2351, 2109, 1484, 1472, 1469, 1468, 1466, 1462, 1456, 1453, 1443, 1393, 1386, 1380, 1379, 1370, 1361, 1352, 1324, 1320, 1307, 1304, 1269, 1238, 1207, 1186, 1180, 1170, 1147, 1138, 1102, 1096, 1092, 1081, 1070, 1043, 1033, 1026, 1016, 1012, 998, 992, 974, 956, 920, 854, 848, 837, 776, 770, 698, 696, 662, 604, 595, 570, 553, 543, 529, 523, 481, 475, 448, 446, 409, 370, 359, 348, 328, 313, 303, 265, 256, 244, 236, 229, 226, 209, 200, 192, 187, 175, 166, 153, 149, 127, 120, 113, 85, 72, 63]}, "positions_Å": "W49 3.66 5.19 12.71; W50 2.79 7.76 12.69; W55 -2.74 0.01 12.66; W57 -1.85 5.12 12.73; W58 -2.72 7.68 12.72; W59 0.04 -0.08 12.59; W60 -0.98 2.50 12.77; W61 0.91 5.21 12.64; W62 0.03 7.82 12.57; W63 2.75 0.04 12.65; W64 1.79 2.63 12.73; Ru65 0.01 3.89 14.64; C66 -1.06 0.70 14.37; C67 -0.81 1.85 15.27; C68 -1.99 2.12 16.19; C69 0.48 2.22 15.87; C70 1.84 2.36 15.44; C71 2.68 3.16 16.42; C72 2.71 1.59 14.51; H73 -2.03 0.20 14.68; H74 -0.26 -0.10 14.58; H75 -2.93 2.10 15.63; H76 -2.04 1.34 16.97; H77 -1.92 3.09 16.69; H78 0.34 2.61 16.88; H79 2.10 3.88 16.99; H80 3.48 3.69 15.90; H81 3.17 2.47 17.13; H82 2.62 0.47 14.70; H83 3.77 1.82 14.79; C84 -1.89 6.23 14.66; C85 -0.46 5.94 15.09; C86 -0.27 5.71 16.60; C87 0.51 6.89 14.48; C88 1.88 7.31 14.88; C89 1.98 8.38 15.94; C90 3.07 6.52 14.63; H91 -2.60 5.71 15.30; H92 -2.14 7.34 14.80; H93 -0.84 4.87 16.99; H94 -0.64 6.60 17.12; H95 0.78 5.59 16.87; H96 -0.08 7.91 14.51; H97 1.76 7.97 16.94; H98 1.26 9.19 15.75; H99 2.98 8.82 15.96; H100 3.93 6.80 15.23; H101 2.94 5.39 14.67"}, "reactions": [{"sort": "scission of one of its C–H bonds", "equation": "Ru(dmpd)₂ → C₁₄H₂₁Ru* + H*, by C–H scission", "reacting_bonds": {"where_the_path's_search_began": "at a C bonded to one C, two H and one Ru, with the molecule's H brought to a W atom bonded to ten W, and its C to a W atom bonded to ten W", "bonds_to_break": ["C84–H91"], "pairs_that_the_search_drew_together": ["H91–W57", "C84–W61"]}, "outcome": "One saddle was found on the path. The product has a lower form, which a learned potential found and DFT relaxed, and the way to it wasn't calculated. The reaction energy is that form's.", "doubts": ["Some of these results are doubtful; see the notes after them."], "values": [{"quantity": "barrier, from the bound molecule to the highest saddle", "eV": {"r²SCAN+rVV10": 0.41, "optB88-vdW": 0.5, "rev-vdW-DF2": 0.44, "RPBE": 0.5}, "agreement": "The slab's 3 methods with dispersion span 0.09 eV, or 22% of r²SCAN+rVV10's value."}, {"quantity": "energy of the highest saddle, from the reactants apart", "eV": {"r²SCAN+rVV10": -4.95, "optB88-vdW": -3.65, "rev-vdW-DF2": -4.15, "RPBE": -0.72}, "agreement": "The slab's 3 methods with dispersion agree on the sign, and span 1.30 eV, or 26% of r²SCAN+rVV10's value. RPBE, without dispersion, has the same sign as r²SCAN+rVV10."}, {"quantity": "reaction energy with all the products on the surface, from the reactants apart", "eV": {"r²SCAN+rVV10": -6.05, "optB88-vdW": -4.66, "rev-vdW-DF2": -5.15, "RPBE": -1.73}, "agreement": "The slab's 3 methods with dispersion agree on the sign, and span 1.39 eV, or 23% of r²SCAN+rVV10's value. RPBE, without dispersion, has the same sign as r²SCAN+rVV10."}], "notes": ["In the potential, 2 of the 17 paths that were found reached the product with no saddle."], "states": [{"state": "the path's start", "is": "a minimum", "energy_eV": -5.21, "lengths_Å": {"C84–H91": 1.14, "H91–W57": 2.11, "C84–W61": 3.2}, "bonded_neighbours_Å": {"W57": "H91 2.11, C84 2.32, 10 W at 2.71 to 3.29, Ru65 2.89", "W61": "Ru65 2.45, C85 2.57, 10 W at 2.69 to 3.31", "C84": "H92 1.11, H91 1.14, C85 1.56, W57 2.32, W58 2.54, W62 2.55", "H91": "C84 1.14, W57 2.11"}, "bader_charges_e": {"W57": 0.24, "W61": 0.27, "C84": -0.56, "H91": -0.02, "sum over the atoms from the gas": -3.2}, "work_function_eV": 3.23, "dipole_e_Å": 1.15, "other_bonds_since_the_reactants": "W49–C90, W49–H101, W50–C87, W50–C88, W50–C90, W55–C66, W57–Ru65, W57–C84 and 14 more formed, and Ru65–C66, Ru65–C72, Ru65–C84, Ru65–C87, Ru65–C88 and Ru65–C90 parted"}, {"state": "the saddle", "is": "a saddle", "energy_eV": -4.95, "lengths_Å": {"C84–H91": 1.44, "H91–W57": 1.84, "C84–W61": 3.11}, "imaginary_wavenumber_per_cm": 973, "bonded_neighbours_Å": {"W57": "H91 1.84, C84 2.27, 10 W at 2.68 to 3.27, Ru65 2.90", "W61": "Ru65 2.50, C85 2.53, 10 W at 2.67 to 3.30", "C84": "H92 1.11, C85 1.58, W57 2.27, W62 2.36, W58 2.42", "H91": "W57 1.84"}, "bader_charges_e": {"W57": 0.3, "W61": 0.26, "C84": -0.68, "H91": -0.12, "sum over the atoms from the gas": -3.29}, "work_function_eV": 3.21, "dipole_e_Å": 1.17, "other_bonds_since_the_reactants": "W49–C90, W49–H101, W50–C87, W50–C88, W50–C90, W55–C66, W57–Ru65, W58–C84 and 13 more formed, and Ru65–C66, Ru65–C72, Ru65–C84, Ru65–C87, Ru65–C88 and Ru65–C90 parted"}, {"state": "the path's end", "is": "a minimum", "energy_eV": -5.67, "lengths_Å": {"C84–H91": 2.64, "H91–W57": 1.93, "C84–W61": 3.07}, "bonded_neighbours_Å": {"W57": "H91 1.93, C84 2.21, 10 W at 2.67 to 3.32, Ru65 2.94", "W61": "C85 2.51, Ru65 2.54, 10 W at 2.66 to 3.30", "C84": "H92 1.11, C85 1.55, W57 2.21, W62 2.26, W58 2.29", "H91": "Ru65 1.71, W57 1.93"}, "bader_charges_e": {"W57": 0.39, "W61": 0.26, "C84": -0.82, "H91": -0.31, "sum over the atoms from the gas": -3.51}, "work_function_eV": 3.21, "dipole_e_Å": 1.17, "other_bonds_since_the_reactants": "W49–C90, W49–H101, W50–C87, W50–C88, W50–C90, W52–C72, W55–C66, W57–Ru65 and 15 more formed, and Ru65–C66, Ru65–C72, Ru65–C84, Ru65–C87, Ru65–C88 and Ru65–C90 parted"}, {"state": "the settled product", "bonded_neighbours_Å": {"W57": "H91 2.08, C84 2.19, 10 W at 2.73 to 3.29, Ru65 2.88", "W61": "Ru65 2.46, C85 2.51, 10 W at 2.67 to 3.29", "C84": "H92 1.11, C85 1.55, W57 2.19, W62 2.27, W58 2.31", "H91": "W53 1.89, W56 2.02, W57 2.08"}, "bader_charges_e": {"W57": 0.47, "W61": 0.27, "C84": -0.82, "H91": -0.49}, "work_function_eV": 3.25, "dipole_e_Å": 1.14}], "vibrations_at_its_top": {"method": "r²SCAN+rVV10, harmonic, with imaginary wavenumbers written as negative", "moving_atoms": "C14H22Ru", "zero_point_energy_less_the_reactants_eV": -0.52, "wavenumbers_per_cm": [3108, 3091, 3082, 3078, 3056, 3049, 3044, 3036, 3006, 2986, 2967, 2965, 2962, 2887, 2885, 2851, 2709, 2602, 2579, 2521, 2512, 1637, 1485, 1475, 1468, 1467, 1465, 1462, 1455, 1454, 1428, 1398, 1387, 1383, 1380, 1364, 1360, 1331, 1305, 1303, 1293, 1264, 1210, 1197, 1188, 1180, 1144, 1124, 1088, 1085, 1062, 1061, 1036, 1033, 1029, 1020, 1017, 1010, 993, 982, 973, 942, 896, 877, 861, 851, 841, 768, 767, 760, 720, 664, 647, 592, 568, 558, 553, 538, 519, 478, 465, 443, 440, 405, 389, 383, 362, 333, 320, 311, 289, 258, 255, 248, 241, 230, 215, 211, 200, 191, 185, 172, 159, 153, 141, 131, 121, 119, 102, 74, -980]}, "positions_Å": {"the saddle": "W49 3.68 5.18 12.67; W50 2.71 7.76 12.79; W55 -2.74 0.00 12.65; W57 -1.85 5.15 12.70; W58 -2.69 7.74 12.69; W59 0.03 -0.05 12.59; W60 -0.96 2.51 12.76; W61 0.99 5.17 12.67; W62 0.01 7.84 12.65; W63 2.75 0.06 12.66; W64 1.80 2.62 12.69; Ru65 -0.02 3.92 14.59; C66 -1.02 0.75 14.39; C67 -0.79 1.96 15.25; C68 -1.99 2.22 16.16; C69 0.49 2.29 15.91; C70 1.84 2.43 15.51; C71 2.71 3.18 16.49; C72 2.70 1.67 14.53; H73 -1.99 0.27 14.72; H74 -0.24 -0.04 14.65; H75 -2.91 2.25 15.58; H76 -2.07 1.41 16.90; H77 -1.91 3.17 16.70; H78 0.33 2.68 16.92; H79 3.46 3.78 15.96; H80 3.26 2.47 17.12; H81 2.13 3.84 17.14; H82 2.61 0.55 14.72; H83 3.76 1.90 14.80; C84 -1.22 6.65 14.27; C85 0.20 6.25 14.82; C86 0.14 5.95 16.32; C87 1.17 7.42 14.60; C88 2.58 7.55 14.98; C89 2.94 8.61 15.99; C90 3.58 6.58 14.60; H91 -1.58 5.28 14.51; H92 -1.85 7.14 15.04; H93 -0.52 5.10 16.57; H94 -0.28 6.81 16.85; H95 1.14 5.75 16.72; H96 0.66 8.33 14.98; H97 2.73 8.26 17.01; H98 2.37 9.53 15.82; H99 4.00 8.86 15.92; H100 4.56 6.78 15.04; H101 3.32 5.48 14.73", "the settled product": "W49 3.69 5.17 12.67; W50 2.71 7.74 12.80; W53 -4.55 5.15 12.64; W55 -2.74 0.01 12.66; W56 -3.68 2.56 12.65; W57 -1.82 5.12 12.71; W58 -2.70 7.73 12.67; W59 0.04 -0.07 12.59; W60 -0.94 2.50 12.78; W61 0.99 5.16 12.66; W62 0.02 7.85 12.64; W63 2.75 0.06 12.66; W64 1.81 2.62 12.70; Ru65 0.03 3.94 14.56; C66 -1.01 0.73 14.39; C67 -0.78 1.95 15.24; C68 -1.98 2.21 16.15; C69 0.49 2.29 15.90; C70 1.86 2.37 15.56; C71 2.73 3.10 16.57; C72 2.70 1.65 14.55; H73 -1.97 0.24 14.73; H74 -0.21 -0.05 14.64; H75 -2.91 2.18 15.58; H76 -2.03 1.43 16.93; H77 -1.93 3.18 16.65; H78 0.31 2.69 16.90; H79 2.15 3.74 17.23; H80 3.48 3.70 16.05; H81 3.28 2.37 17.18; H82 2.63 0.52 14.71; H83 3.76 1.88 14.80; C84 -1.24 6.68 14.13; C85 0.09 6.19 14.76; C86 -0.06 5.85 16.25; C87 1.12 7.33 14.59; C88 2.52 7.47 15.00; C89 2.85 8.53 16.02; C90 3.53 6.52 14.62; H91 -3.35 4.21 13.77; H92 -1.93 7.11 14.89; H93 -0.72 4.97 16.42; H94 -0.57 6.68 16.76; H95 0.91 5.68 16.72; H96 0.60 8.25 14.94; H97 2.63 8.17 17.03; H98 2.26 9.43 15.85; H99 3.91 8.79 15.97; H100 4.50 6.71 15.08; H101 3.28 5.41 14.72"}, "notes_on_the_results": {"doubts": ["In the saddle the molecule comes within 2.5 Å of its periodic image, so the values are those of a crowded layer."]}}, {"sort": "scission of its Ru–dmpd bond", "equation": "Ru(dmpd)₂ → Ru(dmpd)* + dmpd*", "reacting_bonds": {"where_the_product's_search_began": "with the molecule's Ru brought to a W atom bonded to ten W, and its C to a W atom bonded to ten W", "bonds_to_break": ["Ru65–C66", "Ru65–C67", "Ru65–C69", "Ru65–C70", "Ru65–C72"], "pairs_that_the_search_drew_together": ["Ru65–W52", "C67–W51"]}, "outcome": "No path for this step was found, so the barrier is unknown. The search ended thus: “It reacted in another way first.” The product is the lowest that a separate search with the potential found, relaxed by DFT.", "doubts": ["Some of these results are doubtful; see the notes after them."], "values": [{"quantity": "reaction energy with all the products on the surface, from the reactants apart", "eV": {"r²SCAN+rVV10": -5.63, "optB88-vdW": -4.71, "rev-vdW-DF2": -4.9, "RPBE": -2.04}, "agreement": "The slab's 3 methods with dispersion agree on the sign, and span 0.92 eV, or 16% of r²SCAN+rVV10's value. RPBE, without dispersion, has the same sign as r²SCAN+rVV10."}], "states": [{"state": "the surface after the step", "is": "a minimum", "energy_eV": -5.63, "lengths_Å": {"Ru65–C66": 3.77, "Ru65–C67": 5.01, "Ru65–C69": 5.35, "Ru65–C70": 4.94, "Ru65–C72": 3.72, "Ru65–W52": 3.01, "C67–W51": 2.14}, "bonded_neighbours_Å": {"W51": "C67 2.14, C66 2.25, C69 2.47, 10 W at 2.70 to 3.17", "W52": "H82 2.06, C72 2.42, C66 2.54, 10 W at 2.71 to 3.30, Ru65 3.01", "Ru65": "C84 2.24, C85 2.27, C87 2.34, C88 2.51, W64 2.43, W49 2.49, W61 2.70, W52 3.01", "C66": "H74 1.11, H73 1.12, C67 1.48, W51 2.25, W63 2.51, W52 2.54", "C67": "C66 1.48, C69 1.49, C68 1.50, W51 2.14", "C69": "H78 1.12, C67 1.49, C70 1.49, W51 2.47, W56 2.53, W55 2.55", "C70": "C72 1.48, C69 1.49, C71 1.50, W56 2.16", "C72": "H83 1.12, H82 1.14, C70 1.48, W56 2.22, W52 2.42, W53 2.49"}, "bader_charges_e": {"W51": 0.43, "W52": 0.4, "Ru65": -0.25, "C66": -0.5, "C67": -0.18, "C69": -0.33, "C70": -0.18, "C72": -0.53, "sum over the atoms from the gas": -2.25}, "work_function_eV": 3.62, "dipole_e_Å": 0.91, "other_bonds_since_the_reactants": "W49–Ru65, W51–C66, W51–C69, W52–C66, W52–C72, W52–H82, W53–C72, W55–C69 and 6 more formed"}], "notes_on_the_results": {"doubts": ["In the surface after the step the molecule comes within 2.0 Å of its periodic image, so the values are those of a crowded layer."]}}], "rates": {"about": "Rates are by transition-state theory, from each named method's energies on r²SCAN+rVV10's structures, with a value for each temperature. The spread is the range of the methods' logarithms. rev-vdW-DF2 and optB88-vdW are close kin, so their agreement shows little. Gases are ideal, with their translation, rigid rotation, symmetry number and spin. Calculated vibrations are r²SCAN+rVV10's harmonic ones, of the whole molecule and of the surface's light atoms that it engages. A small imaginary one counts as real, and any under 50 cm⁻¹ is raised to that. Estimated vibrations come from a rule of ours, which turns a gas's rigid motions into soft vibrations and is fitted to calculated ones, so their prefactors are only typical ones. On 919 calculated states, most of them outside that fit, it misses the free energy's thermal part by 12% on average (about 13-fold in a rate at 280 °C), and by far more with bulky ligands, so it's shifted to match a like calculated state where there is one. Every site is taken to cover 0.2 nm², to match the calculated one, to ignore its neighbours and to trap each molecule that strikes it while it's empty. Desorption follows from that by detailed balance. “At once” marks a constant over kT/h, about 10¹³ s⁻¹, where this theory fails and no spread is given. A reaction's rate is how fast an unreacted site is converted for good, if that were its only reaction. A product can fall back until its by-product leaves, or until a further step uses it up, which is assumed to take a second. Only the time that a site spends unreacted is counted, so a rate can exceed that step's. An H atom that splits off an arriving molecule on a metal is assumed not to return. The rate includes the wait for a molecule, so it can't exceed the collisions, and methods that all reach that limit may still differ on the barrier. Tunnelling, other conformers and a weakly bound molecule's free gliding are left out, so the spread isn't the whole error. These are single steps on an ideal face, and not rates of growth.", "celsius": [150, 250, 350, 450], "gas_pressure_Pa": 10, "log10_collisions_with_a_site_per_second": [4.2, 4.1, 4.1, 4.1], "the_whole_molecule": {"vibrations": "calculated", "entropy_of_adsorption_J_per_mol_K_at_250_C_and_1_bar": -214, "desorption": {"log10_prefactor_per_second_at_250_C": 19.1, "arrhenius_activation_energy_eV_at_250_C": {"r²SCAN+rVV10": 5.67, "rev-vdW-DF2": 4.9, "optB88-vdW": 4.46}, "log10_rate_constant_per_second": {"r²SCAN+rVV10": [-48.5, -35.5, -26.8, -20.5], "rev-vdW-DF2": [-39.3, -28.1, -20.6, -15.1], "optB88-vdW": [-34.1, -23.9, -17.1, -12.1], "spread": [14.4, 11.6, 9.7, 8.4]}}, "log10_share_of_sites_taken_if_it_did_not_react": {"r²SCAN+rVV10": [0.0, 0.0, 0.0, 0.0], "rev-vdW-DF2": [0.0, 0.0, 0.0, 0.0], "optB88-vdW": [0.0, 0.0, 0.0, 0.0], "spread": [0.0, 0.0, 0.0, 0.0]}}, "reactions": [{"equation": "Ru(dmpd)₂ → C₁₄H₂₁Ru* + H*, by C–H scission", "vibrations": "calculated", "over_its_transition_state_from_the_bound_molecule": {"log10_prefactor_per_second_at_250_C": 12.7, "arrhenius_activation_energy_eV_at_250_C": {"r²SCAN+rVV10": 0.34, "rev-vdW-DF2": 0.36, "optB88-vdW": 0.42}, "log10_rate_constant_per_second": {"r²SCAN+rVV10": [8.7, 9.5, 10.0, 10.4], "rev-vdW-DF2": [8.4, 9.2, 9.8, 10.2], "optB88-vdW": [7.7, 8.6, 9.3, 9.8], "spread": [1.0, 0.9, 0.7, 0.6]}}, "log10_reverse_rate_constant_per_second": {"r²SCAN+rVV10": [-0.3, 2.2, 4.0, 5.2], "rev-vdW-DF2": [0.8, 3.1, 4.7, 5.9], "optB88-vdW": [0.8, 3.2, 4.7, 5.9], "spread": [1.1, 1.0, 0.7, 0.7]}, "log10_chance_that_a_colliding_molecule_reacts_before_it_leaves": {"r²SCAN+rVV10": [0.0, 0.0, 0.0, 0.0], "rev-vdW-DF2": [0.0, 0.0, 0.0, 0.0], "optB88-vdW": [0.0, 0.0, 0.0, 0.0], "spread": [0.0, 0.0, 0.0, 0.0]}, "log10_rate_per_site_per_second_if_it_were_the_only_reaction": {"r²SCAN+rVV10": [4.2, 4.1, 4.1, 4.1], "rev-vdW-DF2": [4.2, 4.1, 4.1, 4.1], "optB88-vdW": [4.2, 4.1, 4.1, 4.1], "spread": [0.0, 0.0, 0.0, 0.0]}}, {"equation": "Ru(dmpd)₂ → Ru(dmpd)* + dmpd*", "note": "No path was found, so it has no rate."}]}, "notes_on_the_results": {"doubts": ["The bound molecule comes within 3.0 Å of its periodic image, so its energy includes that contact.", "The bound molecule has a bond far longer than in the gas (Ru–C, by 84%), so it's only loosely called whole. Its binding, and the barriers that count from it, are those of a molecule that has already opened or partly come apart."]}, "run_times": ["placing of the adsorbate's starts, by geometry alone: 8 s on 4 vCPUs (Intel Xeon).", "relaxations with a learned potential, and not DFT, 2 runs (101 atoms): 1 to 36 s each on one shared H100.", "anneals by molecular dynamics, and relaxations with a learned potential, and not DFT, 3 runs (101 atoms): 40 to 73 s each on one shared H100.", "search for poses with the learned potential PET-MAD-S 1.6.0 and D3 (101 atoms): 1,126 s on 16 vCPUs (AMD EPYC).", "r²SCAN+rVV10 relaxation, with the learned potential PET-MAD choosing the steps, 11 runs (64 to 101 atoms): 95 to 2,261 s each on 16 vCPUs (AMD EPYC, Intel Xeon).", "r²SCAN+rVV10 single point, with a search for lower electronic states, 9 runs (64 to 101 atoms): 592 to 2,283 s each on 16 vCPUs (AMD EPYC, Intel Xeon).", "r²SCAN+rVV10 relaxation of a molecule in the DFT code, with the learned potential PET-MAD choosing the steps (37 atoms): 53 s on 16 vCPUs (AMD EPYC).", "r²SCAN+rVV10 single point of a molecule in the DFT code, with a search for lower electronic states (37 atoms): 62 s on 16 vCPUs (AMD EPYC).", "search for the step's paths with the learned potential PET-MAD and D3(BJ), 2 runs (101 atoms): 3,111 to 4,911 s each on 32 vCPUs (AMD EPYC).", "r²SCAN+rVV10 search for saddles and their ends in the DFT code, with the learned potential PET-MAD choosing the steps, 2 runs (101 atoms): 5,646 to 30,692 s each on 32 vCPUs (Intel Xeon).", "search for the lowest product with the learned potential PET-MAD and D3(BJ) (101 atoms): 611 s on 16 vCPUs (AMD EPYC).", "rev-vdW-DF2 single point of a molecule in the DFT code, with a search for lower electronic states (37 atoms): 20 s on 16 vCPUs (AMD EPYC).", "optB88-vdW single point of a molecule in the DFT code, with a search for lower electronic states (37 atoms): 21 s on 16 vCPUs (AMD EPYC).", "RPBE single point of a molecule in the DFT code, with a search for lower electronic states (37 atoms): 12 s on 16 vCPUs (AMD EPYC).", "rev-vdW-DF2 single point, with a search for lower electronic states, 4 runs (64 to 101 atoms): 276 to 1,306 s each on 16 vCPUs (AMD EPYC, Intel Xeon).", "optB88-vdW single point, with a search for lower electronic states, 4 runs (64 to 101 atoms): 332 to 865 s each on 16 vCPUs (AMD EPYC, Intel Xeon).", "RPBE single point, with a search for lower electronic states, 4 runs (64 to 101 atoms): 356 to 1,355 s each on 16 vCPUs (AMD EPYC, Intel Xeon).", "rev-vdW-DF2 single points on 3 structures in the DFT code, with a search for lower electronic states (101 atoms): 3,460 s on 16 vCPUs (Intel Xeon).", "optB88-vdW single points on 3 structures in the DFT code, with a search for lower electronic states (101 atoms): 1,255 s on 16 vCPUs (AMD EPYC).", "RPBE single points on 3 structures in the DFT code, with a search for lower electronic states (101 atoms): 3,649 s on 16 vCPUs (Intel Xeon).", "r²SCAN+rVV10 force constants by finite differences in the DFT code, 25 runs (37 to 101 atoms): 1,119 to 6,692 s each on 16 vCPUs (AMD EPYC, Intel Xeon)."]}